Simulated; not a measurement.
{"formula": "MoPd9Ag2", "space_group": "P4/mmm", "property": "plasma frequency and Fermi velocity", "method": {"name": "r²SCAN", "program": "The DFT code and BoltzTraP2 26.3.1", "known_error": "In our tests on 28 metals, its plasma frequencies missed the measured ones by 13% in the median and were mostly too high, most of all in the magnets Fe and FeSn, at 1.7 and 2.6 times the measured."}, "notes": ["BoltzTraP2 interpolated the bands from 1800 irreducible k-points. The sums over the Fermi surface are at 300 K, without spin–orbit coupling. The plasma frequency is Drude's, unscreened. All electrons are taken to have one mean free path λ, which isn't calculated. Correlations that make electrons heavier are left out."], "structure": {"cell": {"a": 3.934, "c": 11.832}, "sites": [["Mo", "1a", 0, 0, 0], ["Pd", "1c", 0.5, 0.5, 0], ["Pd", "2e", 0, 0.5, 0.5], ["Pd", "2h", 0.5, 0.5, 0.3282], ["Pd", "4i", 0, 0.5, 0.1575], ["Ag", "2g", 0, 0, 0.3327]], "relaxed_in": "r²SCAN", "starting_structure": "a calculated one from the Alexandria database"}, "values": {"plasma_frequency_eV": 3.51, "rms_fermi_velocity_1e5_m_per_s": 2.96, "resistivity_times_mean_free_path_1e-16_ohm_m2": 13.8, "lowest_plasma_frequency_eV": 3.22, "highest_plasma_frequency_eV": 3.65, "resistivity_times_mean_free_path_along_best_axis_1e-16_ohm_m2": 13.7, "resistivity_times_mean_free_path_along_worst_axis_1e-16_ohm_m2": 13.8}, "ground_state": {"method": "r²SCAN", "program": "dft", "energy_above_hull_meV_per_atom": 42, "magnetic_order": "none"}, "notes_on_the_results": {"notes": ["The plasma frequency is 3.65 eV in the ab plane and 3.22 along c, with a root mean square of 3.51. On their own k-mesh, these sums have 0.82 states per eV and atom at the Fermi level.", "The resistivity times λ is 13.8 × 10⁻¹⁶ Ω m² in the ab plane and 13.7 along c, with a harmonic mean of 13.8."]}, "run_times": {"this_property": ["r²SCAN single point with band energies (12 atoms, 256 k-points, bands at 56 k-points): 33 s on 4 vCPUs (Intel Xeon).", "r²SCAN single point with band energies, 10 runs (12 atoms, 256 k-points): from 11 s (bands at 300 k-points) to 47 s (bands at 600 k-points) on 16 vCPUs, summing to 4.2 min.", "BoltzTraP2, band interpolation and Boltzmann transport, 5 runs (12 atoms, 11 bands): from 3 s (56 irreducible k-points) to 22 s (1,800 irreducible k-points) on 4 vCPUs (AMD EPYC), summing to 39 s.", "Together these used 72 vCPU-minutes."]}}